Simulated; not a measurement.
{"formula": "SrSnVO5", "space_group": "C2/c", "property": "band gap", "method": {"name": "HSE06, without phonons or spin–orbit coupling, but for the values that name the coupling", "program": "dft", "known_error": "In our tests on seven magnetic oxides of Ti or V, HSE06's gap was 0.9 to 2.2 eV wider than the measured one."}, "notes": ["HSE06's band edges were sought on its k-mesh, at points where the ground state's bands lie at or near their edges, and where its own levels pointed to a narrower gap. So a place that symmetry doesn't fix is usually taken from those bands, and is only rough.", "Excitations within a partly filled d shell can absorb light far below this gap.", "That is with the moments along c, and is only an estimate, since a magnet's band edges may be other states in the two methods.", "Coordinates of k are in the reciprocal axes of the conventional cell.", "The remaining notes are on the crystal's structure and ground state.", "r²SCAN+U can choose the wrong magnetic order, or give one to a crystal that really has none.", "A U can give moments to a compound with one d electron that really has none, as it does the metal SrVO₃, and VO₂, whose ions really pair."], "values": {"band_gap_eV": 2.77, "gap_type": "indirect", "valence_top_at": "near k = (0.41, 0.01, −0.31)", "conduction_bottom_at": "zone-boundary point k = (0, 0, 0.5)", "least_direct_gap_eV": 2.86, "least_direct_gap_at": "zone-boundary point k = (0, 0, 0.5)", "band_gap_with_spin_orbit_eV": 2.77, "sizes_of_the_largest_moments_within_atomic_spheres_μB": {"V": 0.72}}, "structure": {"cell": {"a": 6.817, "b": 9.485, "c": 7.347, "beta": 111.8}, "sites": [["Sr", "4e", 0, 0.332, 0.25], ["Sn", "4a", 0, 0, 0], ["V", "4e", 0, 0.6808, 0.25], ["O", "4e", 0, 0.0769, 0.25], ["O", "8f", 0.1003, 0.2029, 0.6107], ["O", "8f", 0.1787, 0.4372, 0.9215]], "relaxed_in": "r²SCAN+U (U = 1 eV on V)", "starting_structure": "a calculated one from the Alexandria database"}, "ground_state": {"method": "r²SCAN+U", "program": "dft", "energy_above_hull_meV_per_atom": 54, "band_gap_eV": 1.16, "band_gap_with_spin_orbit_eV": 1.15, "magnetic_order": "antiferromagnetic"}, "notes_on_the_results": {"notes": ["Spin–orbit coupling doesn't change the gap in r²SCAN+U on this structure, and so is taken not to change HSE06's."]}, "run_times": {"this_property": ["HSE06 single point with band energies (16 atoms, 45 k-points, bands at 7 k-points, spin-polarised): 1.9 min on 16 vCPUs (AMD EPYC)."]}}